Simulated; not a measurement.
{"formula": "Ag6SF5", "space_group": "C2/m", "property": "electric field gradients and quadrupole couplings", "method": {"name": "r²SCAN", "program": "dft", "known_error": "In our tests on 74 crystals, 83 quadrupole couplings of various elements lay typically 10% from the measured ones, and within 25% four times in five, though small ones can be far off."}, "notes": ["The gradients are for atoms at rest. Vzz is the tensor's principal value of largest size. A coupling is the size of eQVzz/h, for the isotope's tabulated quadrupole moment Q (Stone, IAEA, INDC(NDS)-0833, 2021). A site's number counts its element's sites in the structure's order."], "values": {"sites": {"Ag1": {"Vzz_1e21_V_per_m2": -6.26, "asymmetry": 0.27}, "Ag2": {"Vzz_1e21_V_per_m2": 3.97, "asymmetry": 0.54}, "S": {"Vzz_1e21_V_per_m2": 4.56, "asymmetry": 0.68, "Vzz_axis": "along b", "isotope": "33S", "quadrupole_coupling_size_MHz": 7.65, "highest_NQR_line_MHz": 4.11}, "F1": {"Vzz_1e21_V_per_m2": 6.53, "asymmetry": 0.57}, "F2": {"Vzz_1e21_V_per_m2": 3.33, "asymmetry": 0.34}, "F3": {"Vzz_1e21_V_per_m2": 1.68, "asymmetry": 0.06}}}, "structure": {"cell": {"a": 6.249, "b": 11.392, "c": 5.399, "beta": 110.13}, "sites": [["Ag", "4i", 0.2323, 0, 0.7047], ["Ag", "8j", 0.2385, 0.164, 0.2324], ["S", "2a", 0, 0, 0], ["F", "2d", 0, 0.5, 0.5], ["F", "4g", 0, 0.3459, 0], ["F", "4h", 0, 0.2086, 0.5]], "relaxed_in": "r²SCAN", "starting_structure": "a calculated one from the Alexandria database"}, "ground_state": {"method": "r²SCAN", "program": "dft", "energy_above_hull_meV_per_atom": 17, "magnetic_order": "none"}, "notes_on_the_results": {"notes": ["By Löwdin's projections, S's p orbital along the axis of Vzz holds 1.52 electrons, and the two across it 1.62 each on average. These counts move charge from anions to cations, so they compare only between sites with like neighbours, and to about 0.03 electron. In our tests an imbalance of under 0.2 electron followed the gradient poorly.", "At Ag1, Ag2, F1, F2 and F3, a coarser mesh of k-points may change the gradient by up to a quarter, or by 0.04 × 10²¹ V/m² where it is small.", "The remaining notes are on the crystal's structure and ground state.", "The ground state's Fermi level lies about 0.3 eV below a gap of about 0.3 eV, with 1 hole between them for every 12 atoms."]}, "run_times": {"this_property": ["r²SCAN single point with electric field gradients, 2 runs (12 atoms): 15 s (576 k-points) and 20 s (1,080 k-points) on 16 vCPUs (AMD EPYC).", "r²SCAN single point (12 atoms, 576 k-points): 19 s on 16 vCPUs (AMD EPYC).", "Together these used 14 vCPU-minutes."]}}